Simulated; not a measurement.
{"formula": "Cu2VSe4", "space_group": "P-42m", "property": "magnetic ground state among collinear orders", "method": {"name": "r²SCAN+rVV10", "program": "dft", "known_error": "On metals of V to Ni other than oxides and halides in our tests, it told rightly whether a magnet has a net moment or is an antiferromagnet in 82 of 96, made strong magnets' net moments 14% too large on average, and gave moments to 13 of 22 that have no magnetic order. Its competing phases and elements may have used any of our builds. Put on one zero, their energies agreed within 0.13 meV per atom in nine of ten, but about one magnetic run in fifty ended in another state."}, "caution": "Some of these results are doubtful; see the notes after them.", "values": {"magnetic_order": "none", "kind_of_order_is_decided_in_this_method": true, "net_moment_μB_per_formula_unit": 0.0, "list_of_orders": [{"order": "parallel spins", "energy_meV_per_magnetic_atom": -1.3}, {"order": "no moments", "energy_meV_per_magnetic_atom": 0}]}, "structure": {"cell": {"a": 5.505, "c": 5.314}, "sites": [["Cu", "2e", 0.5, 0, 0], ["V", "1a", 0, 0, 0], ["Se", "4n", 0.2374, 0.2374, 0.2568]], "relaxed_in": "r²SCAN+rVV10", "starting_structure": "a calculated one from the Alexandria database"}, "ground_state": {"method": "r²SCAN+rVV10", "program": "dft", "energy_above_hull_meV_per_atom": 81}, "notes_on_the_results": {"notes": ["By their coarse meshes of k-points, the list's energies can be several meV off.", "This is the lowest state found from eight collinear starts. The list's distances and energies, per Cu, are from rougher runs with fewer k-points, on the structure relaxed from parallel spins. With the two compared states relaxed and with the full k-points, the lowest of them loses its moments."]}}